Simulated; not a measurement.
{"fragment": "SiH3SiH2", "formula": "Si2H5", "covered_by": "Si*, 8 in the cell, or 7.8 a nm²", "face": "Ir(111)", "about": "Part of a network of reactions for the thermal atomic layer deposition of Ir on itself. The slab was cut from the crystal at rev-vdW-DF2's lattice (a = 3.859 Å), and is 11.1 Å thick, with its lowest 67% of atoms held. In rev-vdW-DF2's tests of this slab with Cl, CO and an adatom, a finer k-mesh than the energies' moved an energy of adsorption by up to 0.02 eV (1.0%), a wider cell (where the site was the same) by 0.05 eV (2.3%), and more held layers by 0.06 eV (2.9%), where the percentages are of those energies' mean size.", "method": "Plane-wave PAW DFT in our DFT code. rev-vdW-DF2 made the structures and vibrations, from starts that learned potentials proposed, and r²SCAN+rVV10, optB88-vdW and RPBE are single points on those structures. optB88-vdW is close kin to rev-vdW-DF2, so their agreement shows little. RPBE has no dispersion, so it binds large fragments too weakly, to the slab and to each other. A star marks what is adsorbed. Energies are electronic, with no zero-point energy unless they say so. PET-MAD ran with D3 dispersion. The slab is Ir96, with its lowest 64 atoms held, in a cell of 1.03 nm² by 30 Å, with a dipole correction. Its k-mesh is 2×2 shifted for structures and 3×3 shifted for energies, which are extrapolated from a Gaussian smearing of 0.2 eV. Each energy had a search for lower electronic states. rev-vdW-DF2's also tested for a magnet, and the other methods have spin only where it found one. In a bond or a structure the slab's atoms are marked (s) and the layer's (l), and z is from the slab's highest atom under the layer alone. Atoms count as bonded within 1.22 times the sum of their covalent radii plus 0.1 Å, and hollows of different stacking aren't told apart. Wavenumbers are with the slab held still, so by the reduced mass the stretch of a bond to one of its atoms is too low, by up to about half where that atom is much the lighter. The layer is held still too, so the stretch of a heavy atom's bond to one of its light atoms can be several times too low. The layer serves as the surface. Its atoms stay near their places in the lowest arrangement found in which all touch the slab, and none of the slab's moves by over about 1.8 Å. Each energy is taken against that layer alone. Whatever the equation names is added to the whole layer. Whether such a layer would form, or last at a process's temperature, isn't tested here.", "the_layer_alone_in_rev-vdW-DF2": {"copies_by_their_bonds": {"Si to 3 Ir": 8}, "contacts_of_bonding_length_between_copies": {"Si–Si": 8}}, "known_errors": ["Against 9 binding energies of H, O and small molecules on Ru, Rh and Ir, derived from measurements, the mean absolute error was 0.33 eV (29% of the mean size) in rev-vdW-DF2, 0.49 (43%) in r²SCAN+rVV10, 0.33 (29%) in optB88-vdW and 0.29 (25%) in RPBE. In rev-vdW-DF2, all of them were too strong. RPBE's error is mostly that of NH₃ and two alkanes, which it binds too weakly or not at all. In rev-vdW-DF2, 7 differences between them of over 0.2 eV (0.61 on average) were 25% off, and 100% had the right sign. So rev-vdW-DF2 missed our pass mark (0.2 eV and 25%, with differences under 50% off and 85% right in sign). Trends between faces are barely tested. No measured case had a halogen, a precursor or a large ligand, or was on Mo or a compound.", "That check is of clean faces. Among spectators only two values were checked, water's binding among O on Ru and CO's barrier to burning among O on Rh (with 0.44 of a layer, against the measured 0.5), and the mean absolute error was 0.18 eV (20% of the mean size) in rev-vdW-DF2, 0.33 (37%) in r²SCAN+rVV10, 0.18 (21%) in optB88-vdW and 0.27 (30%) in RPBE. These are too few for a pass.", "A lower arrangement may exist. A fragment that is no step's reactant has seldom had such a start.", "Of 161 random states and tops on covered faces, a search twice as long from another seed found one lower by over 0.1 eV for 29 (18%), by 1.12 eV at most, and only a higher one for 25. It found one for 1 of the 2 that had none.", "In 14 random cases with no spin in the narrower cells, VASP's r²SCAN+rVV10 gave the saddles' heights over their two ends within 0.008 eV of this program's on average (1.0% of their mean size), and 0.04 eV at worst."], "search": "The learned potential PET-MAD relaxed 40 starts, and then 16 changes to the lowest. Another learned potential relaxed the lowest again, with more starts. DFT relaxed 5 of the proposed structures.", "reaction": "2 SiH4(g) → SiH3SiH2* + 1.5 H2(g)", "its_energy_eV": {"covered": {"rev-vdW-DF2": -0.86, "r²SCAN+rVV10": -1.02, "optB88-vdW": -0.87, "RPBE": -0.32, "range": "0.70 eV, 91% of their mean size (0.16 eV without RPBE)", "signs": "agree"}}, "in_rev-vdW-DF2": {"bonded": "Si to 1 Si", "bonds_to_the_slab_Å": {"Si1–Si(l)": [2.34]}, "own_bonds_Å": {"Si1–H2": 1.5, "Si1–H3": 1.5, "Si1–Si4": 2.36, "Si4–H5": 1.49, "Si4–H6": 1.5, "Si4–H7": 1.49}, "bader_charge_e": 0.25, "bader_charges_e": {"Si1": 1.41, "H2": -0.62, "H3": -0.63, "Si4": 2.03, "H5": -0.65, "H6": -0.64, "H7": -0.64}, "work_function_eV": {"the_layer_alone": 5.23, "with_it": 4.92}, "wavenumbers_cm-1": "34 39 65 92 120 275 361 416 479 493 619 646 830 882 898 906 2119 2132 2134 2147 2163", "structure_Å": "Si1 0.00 0.00 4.07; H2 -0.91 1.11 4.50; H3 -0.61 -1.30 4.48; Si4 2.20 0.26 4.88; H5 3.18 -0.08 3.81; H6 2.41 -0.65 6.05; H7 2.40 1.68 5.32; Si(l) 0.05 0.03 1.73"}, "notes": ["On the clean face it relaxed to 2 SiH* + 3 H*."], "run_times": ["a search for a fragment's layers with the learned potential PET-MAD (114 atoms): 1,962 s on 16 vCPUs (AMD EPYC).", "anneals by molecular dynamics, and relaxations with a learned potential, and not DFT (104 atoms): 110 s on one shared H100.", "relaxations with a learned potential, and not DFT, 2 runs (104 to 111 atoms): 1 to 14 s each on one shared H100.", "rev-vdW-DF2 relaxation of a slab in our DFT code, 9 runs (104 to 111 atoms): 64 to 587 s each on 16 vCPUs (AMD EPYC, Intel Xeon).", "rev-vdW-DF2 single point on a slab in our DFT code, with a search for lower electronic states, 4 runs (104 to 111 atoms): 35 to 1,849 s each on 16 vCPUs (AMD EPYC, Intel Xeon).", "a search for a fragment's poses with the learned potential PET-MAD (111 atoms): 278 s on 16 vCPUs (AMD EPYC).", "r²SCAN+rVV10 single point on a slab in our DFT code, with a search for lower electronic states, 2 runs (104 to 111 atoms): 258 to 284 s each on 16 vCPUs (AMD EPYC).", "optB88-vdW single point on a slab in our DFT code, with a search for lower electronic states, 2 runs (104 to 111 atoms): 68 to 149 s each on 16 vCPUs (AMD EPYC, Intel Xeon).", "RPBE single point on a slab in our DFT code, with a search for lower electronic states, 2 runs (104 to 111 atoms): 51 to 195 s each on 16 vCPUs (AMD EPYC, Intel Xeon).", "rev-vdW-DF2 force constants of an adsorbate by finite differences in our DFT code, 2 runs (111 atoms): 510 to 577 s each on 16 vCPUs (AMD EPYC)."]}